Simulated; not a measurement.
{"formula": "NiRh2Ir", "space_group": "I4/mmm", "property": "optical response and colour of a metal", "method": {"name": "r²SCAN", "program": "dft", "known_error": "In our tests on 21 metals, its reflectance near 633 nm missed the measured one by 4 percentage points in the median, but by 19 to 28 in copper, TiN and AuAl₂, and in an earlier test by 38 in VN."}, "notes": ["The spectrum is that of independent particles, without local fields or spin–orbit coupling. The free electrons' damping isn't calculated, but taken as 0.1 eV. The transitions between bands are smeared by 0.1 eV, and their lifetimes, which would smooth peaks and dips, are left out.", "A reflectance is a flat surface's at normal incidence, and the colour is that of its mirror reflection in daylight. They and ε are means over polarisations. The film is free-standing and has that mean ε, and the sunlight is AM1.5G. The sphere is far smaller than the wavelength, and a value for a range is a mean over photon energy.", "These are the figures of the magnetic order that is given, and can change much with that order. The plasma energy and colour can be far off if the moments are false.", "The lowest plasmon is taken as the first energy at which ε₁ rises through zero with an ε₂ under 2, or under 5 if that zero is sharp.", "The remaining notes are on the crystal's structure and ground state.", "r²SCAN can give a metal moments that are too large, or that the real one lacks, and can choose the wrong order."], "values": {"unscreened_plasma_energy_of_free_electrons_eV": 4.79, "least_unscreened_plasma_energy_over_polarisations_eV": 3.72, "polarisation_of_plasmon_and_onset": "across c", "lowest_plasmon_eV": null, "interband_onset_eV": null, "reflectance_percent": {"450 nm": 76, "550 nm": 79, "633 nm": 79, "650 nm": 79}, "permittivity_at_633_nm": {"ε1": -32, "ε2": 39}, "interband_ε2": {"0.5 eV": 183, "0.75 eV": 133, "1 eV": 115, "1.25 eV": 101, "1.5 eV": 64, "2 eV": 38, "3 eV": 16, "5 eV": 5.0}, "plasmonic_quality_−ε1/ε2_at_633_nm": 0.81, "colour_CIELAB": {"L*": 91, "a*": -1, "b*": 2, "C*": 2}, "sunlight_absorbed_by_an_opaque_piece_percent": 21, "daylight_through_a_10_nm_film_percent": 9, "width_of_hyperbolic_range_eV": 0.0, "absorption_of_a_small_sphere_in_water_um2_per_um3": {"400 to 700 nm": 6.9, "700 to 1350 nm": 1.5}, "mean_interband_ε2_from_800_to_2500_nm": 114}, "structure": {"cell": {"a": 3.731, "c": 7.541}, "sites": [["Ni", "2a", 0, 0, 0], ["Rh", "4d", 0, 0.5, 0.25], ["Ir", "2b", 0, 0, 0.5]], "relaxed_in": "r²SCAN", "starting_structure": "a calculated one from the Alexandria database"}, "ground_state": {"method": "r²SCAN", "program": "dft", "energy_above_hull_meV_per_atom": 14, "magnetic_order": "antiferromagnetic"}, "notes_on_the_results": {"notes": ["The free electrons' plasma energy is 4.79 eV (5.2 across c and 3.7 along c). The plasmon is given for light polarised across c, where the crystal conducts best. That polarisation's ε₁ first rises through zero at 8.90 eV, but with an ε₂ of 2.1 that is too damped to count as a plasmon. With such a loss a zero counts only if its width is under a fifth of its energy, and this one's width is 4.51 eV. That polarisation has no plasmon up to 24 eV.", "For light polarised across c, the ε₂ of the transitions between bands is already over 1 at 0.3 eV, the lowest energy that is looked at, so no onset is given.", "The absorption of a small sphere of it in water has no strong, clear peak between 0.5 and 5 eV, but rises to 83 μm² per μm³ by 5 eV. The sphere's plasmon needs ε₁ near −3.5 and a small ε₂.", "From 0.35 eV to 1.18 eV, ε₁ is negative for one polarisation and positive for another. But to count as hyperbolic it has to be larger in size than ε₂ in both, and no such range is 0.05 eV wide. Within that stretch it comes nearest at 0.85 eV, where ε is −52 + 131i across c and 35 + 121i along c."]}, "run_times": {"this_property": ["r²SCAN single point with independent-particle optics (8 atoms, 2,400 k-points, 145 bands, k·p interpolation between the k-points, spin-polarised): 5.3 min on 16 vCPUs (AMD EPYC)."]}}